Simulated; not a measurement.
{"formula": "CsV3F9", "space_group": "P6/mmm", "property": "optical response and colour of a metal", "method": {"name": "r²SCAN+U (U = 1 eV on V)", "program": "dft", "known_error": "In our tests on 21 metals, its reflectance near 633 nm missed the measured one by 4 percentage points in the median, but by 19 to 28 in copper, TiN and AuAl₂, and in an earlier test by 38 in VN."}, "notes": ["The spectrum is that of independent particles, without local fields or spin–orbit coupling. The free electrons' damping isn't calculated, but taken as 0.1 eV. The transitions between bands are smeared by 0.1 eV, and their lifetimes, which would smooth peaks and dips, are left out.", "A reflectance is a flat surface's at normal incidence, and the colour is that of its mirror reflection in daylight. They and ε are means over polarisations. The film is free-standing and has that mean ε, and the sunlight is AM1.5G. The sphere is far smaller than the wavelength, and a value for a range is a mean over photon energy.", "These are the figures of the magnetic order that is given, and can change much with that order. The plasma energy and colour can be far off if the moments are false.", "The lowest plasmon is taken as the first energy at which ε₁ rises through zero with an ε₂ under 2, or under 5 if that zero is sharp. The strongest peak of energy loss can lie far higher.", "The remaining notes are on the crystal's structure and ground state.", "r²SCAN+U can choose the wrong magnetic order, or give one to a crystal that really has none."], "caution": "The crystal's structure or ground state is in some doubt; see the notes after the results.", "values": {"unscreened_plasma_energy_of_free_electrons_eV": 1.15, "least_unscreened_plasma_energy_over_polarisations_eV": 0.64, "polarisation_of_plasmon_and_onset": "along c", "lowest_plasmon_eV": 1.12, "interband_onset_eV": 5.4, "width_of_clear_window_above_plasmon_eV": 4.28, "reflectance_percent": {"450 nm": 4, "550 nm": 4, "633 nm": 3, "650 nm": 3}, "permittivity_at_633_nm": {"ε1": 2.0, "ε2": 0.02}, "interband_ε2": {"0.5 eV": 0.26, "0.75 eV": 0.01, "1 eV": 0.62, "1.25 eV": 0.81, "1.5 eV": 0.18, "2 eV": 0.0, "3 eV": 0.01, "5 eV": 0.11}, "colour_CIELAB": {"L*": 22, "a*": -1, "b*": -5, "C*": 5}, "sunlight_absorbed_by_an_opaque_piece_percent": 91, "daylight_through_a_10_nm_film_percent": 99, "width_of_hyperbolic_range_eV": 0.44, "absorption_of_a_small_sphere_in_water_um2_per_um3": {"400 to 700 nm": 0.11, "700 to 1350 nm": 2.5}, "mean_interband_ε2_from_800_to_2500_nm": 0.37}, "structure": {"cell": {"a": 7.543, "c": 3.92}, "sites": [["Cs", "1a", 0, 0, 0], ["V", "3g", 0.5, 0, 0.5], ["F", "3f", 0.5, 0, 0], ["F", "6m", 0.2031, 0.4062, 0.5]], "relaxed_in": "r²SCAN+U (U = 1 eV on V)", "starting_structure": "a calculated one from the Alexandria database"}, "ground_state": {"method": "r²SCAN+U", "program": "dft", "energy_above_hull_meV_per_atom": 0, "magnetic_order": "ferromagnetic"}, "notes_on_the_results": {"notes": ["The free electrons' plasma energy is 1.15 eV (0.6 across c and 1.8 along c). The plasmon is given for light polarised along c, where the crystal conducts best. With the transitions between bands, the lowest plasmon lies at 1.12 eV, where that polarisation's ε₁ rises through zero and ε₂, with the free electrons' part, is 0.25. By axis, the lowest plasmons are: 0.58 eV across c and 1.12 eV along c.", "Up to 8 eV, the mean ε₂ of the transitions between bands has local peaks of 0.84 at 1.2 eV, 0.49 at 4.2 eV and 0.81 at 5.5 eV. For light polarised along c, the ε₂ of the transitions between bands first reaches 1 at 5.40 eV. It stays under 1 from the plasmon up to 5.40 eV, which is a clear window of 4.28 eV.", "Between 0.5 and 5 eV, a small sphere of it in water absorbs with its most prominent peak at 0.72 eV, where its cross-section for each volume is 31 μm² per μm³ and ε is −3.5 + 0.82i for the polarisation that absorbs most. The sphere's plasmon needs ε₁ near −3.5 and a small ε₂.", "From 0.61 eV to 1.05 eV the crystal is hyperbolic: ε₁ is negative for one polarisation and positive for another, and in both larger in size than ε₂. The loss matters least at 0.67 eV, where ε is 0.82 + 0.17i across c and −4.4 + 1.0i along c. Its lower end is set by the positive ε₁, and just beyond it ε is 0.18 + 0.28i across c. Its upper end is set by the negative ε₁, and just beyond it ε is −0.29 + 0.29i along c.", "The remaining notes are on the crystal's structure and ground state.", "The crystal comes out as a metal with its U, which suits insulators: a U favours moments, and an order of charges or orbitals that would open a gap can be missed."]}, "run_times": {"this_property": ["r²SCAN+U single point with independent-particle optics (13 atoms, 784 k-points, 136 bands, k·p interpolation between the k-points, spin-polarised): 82 s on 16 vCPUs (Intel Xeon)."]}}